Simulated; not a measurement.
{"formula": "HgCr2Se4", "space_group": "Fd-3m", "property": "sound speeds, the Debye temperature, and rough estimates of the thermal conductivity", "method": {"name": "Christoffel's equation for sound, starting from the crystal as relaxed in rVV10", "program": "VASP 6.6.1", "run_in": "rVV10", "by_quantity": ["Debye temperature, longitudinal speed of sound, transverse speed of sound: rVV10, from the elastic constants"], "in_general": "The elastic constants, from strained cells in the ground state's own method, give the speeds and the Debye temperature. Cahill's model gives the conductivity of a glass, and Slack's formula a rough one for the crystal, with no scattering calculated and the anharmonicity guessed from Poisson's ratio. In our test on 51 measured crystals, with r²SCAN's elastic constants, Slack's was typically off by a factor of 2.6, either way. The ground state's own program gives the stresses. Our own scripts fit the elastic constants to them, and apply the published formulas.", "caveats": ["The ground state's runs didn't search the filling of the open d or f shell, so a state of lower energy, perhaps with a gap, may have been missed."]}, "values": {"longitudinal_sound_speed_of_a_polycrystal_in_km/s": 3.89, "shear_sound_speed_of_a_polycrystal_in_km/s": 1.87, "Debye_mean_of_the_sound_speeds_in_km/s": 2.08, "highest_sound_speed_in_any_direction_in_km/s": 4.1, "lowest_sound_speed_in_any_direction_in_km/s": 1.48, "acoustic_impedance_of_a_polycrystal_in_MRayl": 24.3, "Debye_temperature_from_the_elastic_constants_in_K": 217, "least_lattice_thermal_conductivity_at_300_K_by_Cahill's_model_in_W/(m_K)": 0.49, "lattice_thermal_conductivity_at_300_K_by_Slack's_formula_in_W/(m_K)": null}, "structure": {"origin_choice": 2, "cell": {"a": 10.961}, "sites": [["Hg", "8a", 0.125, 0.125, 0.125], ["Cr", "16d", 0.5, 0.5, 0.5], ["Se", "32e", 0.2662, 0.2662, 0.2662]], "relaxed_in": "rVV10", "starting_structure": "a calculated one from the Materials Project"}, "notes_on_the_results": {"notes": ["Sound, from the elastic constants by VASP's rVV10: in a polycrystal 3.89 km/s lengthwise and 1.87 in shear, from a bulk modulus of 65.5 GPa, a shear modulus of 21.9 GPa and a density of 6.26 g/cm³. Its acoustic impedance is 24.3 MRayl.", "The three waves' speeds in km/s are 3.66, 2.19 and 2.19 along a. Over all directions they range from 1.48 to 4.10.", "Debye temperature: 217 K, from a mean speed of 2.08 km/s, which is over the single crystal's directions and weights the slowest waves most.", "Cahill's model gives 0.49 W/(m K) at 300 K for the conductivity that its lattice would have as a glass, which is roughly the least that it could have.", "In rVV10 it is a metal, whose electrons carry and scatter heat, so Slack's estimate is left out."]}, "run_times": {"this_calculation": ["The learned potential PET-OMat, finite-difference Hessian to precondition DFT's relaxation, 3 runs (14 atoms): 9 to 10 s each on 4 vCPUs (Intel Xeon), summing to 29 s.", "VASP, rVV10 relaxation in a fixed cell for the elastic constants, 3 runs (14 atoms, 8×8×8 k-mesh, spin-polarised): from 12 min (2 steps) to 59 min (4 steps) on 16 vCPUs, summing to 2.1 h.", "Together these used 33 vCPU-hours."]}}